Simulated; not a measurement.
{"material": "amorphous Y₀.₉Si₀.₁O₁.₅₅ on 4H-SiC", "family": "amorphous insulators on GaN and silicon carbide", "design": {"channel": "4H-SiC", "host": "Y", "guest": "Si", "share": 0.1, "nitrogen": 0}, "what": "one periodic stack of amorphous Y₀.₉Si₀.₁O₁.₅₅ and 4H-SiC(0001), with two interfaces", "formula": "Y34C120H24O71Si124", "method": "Quenched from the melt with the learned potential PET-MAD, and partly relaxed in r²SCAN with the channel's inner planes held. The barriers use this stack's line-up, HSE06 edges for the channel, and dielectric-dependent PBE0 edges for the vibrating glass. The channel is two mirrored halves, whose backs are capped with hydrogen and face each other across a gap.", "check_against_measurements": {"summary": "Barriers for holes were compared with 18 photoemission values from three groups, mostly of simple oxides on GaN. A change of insulator within one group's values was 0.63 eV off, against 1.03 eV for predicting no change, but among the metal oxides alone it was hardly better than predicting no change. Barriers for electrons failed the same check (1.6 eV off, no better than no change), and oxynitrides, the interface's own dipole and the other properties are unchecked.", "properties": {"barrier for holes": {"bar": "missed, with an error in a change of 0.63 eV, where 0.5 was allowed and predicting no change gives 1.03", "least_change_taken_as_resolved": "0.65 eV"}}, "failed": {"barrier for electrons": "an error in a change of 1.63 eV, against a bar of 0.50 and 1.60 for predicting no change"}}, "known_limit": "Against 12 measured cases on GaN and SiC, ten of this method's conduction edges were within about 0.8 eV, as often high as low. MgO's was about 3 eV too low, and that of an oxide of Al and Ti 1.5 eV too high. So a change in the barrier for electrons between insulators was no better than predicting none.", "caveats": ["By our own rule, a cell is partly crystallised if its cations' strongest Bragg peak is over half a perfect crystal's. Glassy ones have 0.15 to 0.4 of it, and some lie between.", "The hybrid's gaps of these glasses can miss those of real films by about 2 eV either way. Silica's is 9.9 eV against a measured 8.9 (Afanas'ev and Stesmans, 2000), and MgO's barriers on GaN are 2.3 eV for holes and 0.1 for electrons, against a measured 1.2 and 2.8 (Supardan and colleagues, 2019)."], "quench_ps": 13.8, "partly_crystallised": false, "strongest_bragg_peak_of_the_cations": 0.314, "barriers_ev": {"electrons": 0.541, "holes": 2.347}, "r2scan_gap_at_one_k_point_ev": 2.808, "largest_force_left_ev_angstrom": 0.076, "structure_from_learned_potential": {"lattice_angstrom": [[9.228, 5.328, 0.0], [-9.228, 5.328, 0.0], [0.0, 0.0, 45.403]], "sites_fractional": [["Si", 0.0041, 0.5012, 0.6041], ["Si", 0.1601, 0.8257, 0.6039], ["Si", 0.0037, 0.0022, 0.6029], ["Si", 0.1691, 0.3338, 0.6007], ["Si", 0.3381, 0.669, 0.6043], ["Si", 0.3393, 0.1735, 0.6039], ["Si", 0.5026, 0.5027, 0.6043], ["Si", 0.67, 0.8401, 0.604], ["Si", 0.5006, 0.9987, 0.605], ["Si", 0.6743, 0.3373, 0.6054], ["Si", 0.8314, 0.6696, 0.6036], ["Si", 0.8389, 0.1677, 0.6032], ["C", 0.1696, 0.6659, 0.5898], ["C", 0.3323, 0.9997, 0.5917], ["C", 0.1708, 0.1677, 0.5891], ["C", 0.3357, 0.501, 0.5898], ["C", 0.5016, 0.8355, 0.5898], ["C", 0.5064, 0.337, 0.5904], ["C", 0.6656, 0.67, 0.5899], ["C", 0.8379, 0.0029, 0.5893], ["C", 0.6699, 0.1671, 0.5915], ["C", 0.8375, 0.5029, 0.5903], ["C", 0.9999, 0.835, 0.5897], ["C", 0.0015, 0.3344, 0.5892], ["Si", 0.1672, 0.6666, 0.5483], ["Si", 0.333, 0.9997, 0.5489], ["Si", 0.1675, 0.1665, 0.5477], ["Si", 0.3341, 0.5005, 0.548], ["Si", 0.4999, 0.8336, 0.5484], ["Si", 0.5015, 0.3343, 0.5485], ["Si", 0.6661, 0.6671, 0.5484], ["Si", 0.8338, 0.0002, 0.5479], ["Si", 0.6672, 0.1666, 0.5488], ["Si", 0.8338, 0.5004, 0.5486], ["Si", 0.9998, 0.8337, 0.5481], ["Si", 0.9997, 0.3336, 0.5477], ["C", 0.1667, 0.5, 0.5344], ["C", 0.3333, 0.8333, 0.5344], ["C", 0.1667, 1.0, 0.5344], ["C", 0.3333, 0.3333, 0.5344], ["C", 0.5, 0.6667, 0.5344], ["C", 0.5, 0.1667, 0.5344], ["C", 0.6667, 0.5, 0.5344], ["C", 0.8333, 0.8333, 0.5344], ["C", 0.6667, 1.0, 0.5344], ["C", 0.8333, 0.3333, 0.5344], ["C", 0.0, 0.6667, 0.5344], ["C", 0.0, 0.1667, 0.5344], ["Si", 0.1667, 0.5, 0.4927], ["Si", 0.3333, 0.8333, 0.4927], ["Si", 0.1667, 1.0, 0.4927], ["Si", 0.3333, 0.3333, 0.4927], ["Si", 0.5, 0.6667, 0.4927], ["Si", 0.5, 0.1667, 0.4927], ["Si", 0.6667, 0.5, 0.4927], ["Si", 0.8333, 0.8333, 0.4927], ["Si", 0.6667, 1.0, 0.4927], ["Si", 0.8333, 0.3333, 0.4927], ["Si", 0.0, 0.6667, 0.4927], ["Si", 0.0, 0.1667, 0.4927], ["C", 0.1667, 0.6667, 0.4788], ["C", 0.3333, 0.0, 0.4788], ["C", 0.1667, 0.1667, 0.4788], ["C", 0.3333, 0.5, 0.4788], ["C", 0.5, 0.8333, 0.4788], ["C", 0.5, 0.3333, 0.4788], ["C", 0.6667, 0.6667, 0.4788], ["C", 0.8333, 0.0, 0.4788], ["C", 0.6667, 0.1667, 0.4788], ["C", 0.8333, 0.5, 0.4788], ["C", 0.0, 0.8333, 0.4788], ["C", 0.0, 0.3333, 0.4788], ["Si", 0.1667, 0.6667, 0.4372], ["Si", 0.3333, 0.0, 0.4372], ["Si", 0.1667, 0.1667, 0.4372], ["Si", 0.3333, 0.5, 0.4372], ["Si", 0.5, 0.8333, 0.4372], ["Si", 0.5, 0.3333, 0.4372], ["Si", 0.6667, 0.6667, 0.4372], ["Si", 0.8333, 0.0, 0.4372], ["Si", 0.6667, 0.1667, 0.4372], ["Si", 0.8333, 0.5, 0.4372], ["Si", 0.0, 0.8333, 0.4372], ["Si", 0.0, 0.3333, 0.4372], ["C", 1.0, 0.5, 0.4235], ["C", 0.1667, 0.8333, 0.4235], ["C", 0.0, 0.0, 0.4235], ["C", 0.1667, 0.3333, 0.4235], ["C", 0.3333, 0.6667, 0.4235], ["C", 0.3333, 0.1667, 0.4235], ["C", 0.5, 0.5, 0.4235], ["C", 0.6667, 0.8333, 0.4235], ["C", 0.5, 1.0, 0.4235], ["C", 0.6667, 0.3333, 0.4235], ["C", 0.8333, 0.6667, 0.4235], ["C", 0.8333, 0.1667, 0.4235], ["Si", 1.0, 0.5, 0.3818], ["Si", 0.1667, 0.8333, 0.3818], ["Si", 0.0, 0.0, 0.3818], ["Si", 0.1667, 0.3333, 0.3818], ["Si", 0.3333, 0.6667, 0.3818], ["Si", 0.3333, 0.1667, 0.3818], ["Si", 0.5, 0.5, 0.3818], ["Si", 0.6667, 0.8333, 0.3818], ["Si", 0.5, 1.0, 0.3818], ["Si", 0.6667, 0.3333, 0.3818], ["Si", 0.8333, 0.6667, 0.3818], ["Si", 0.8333, 0.1667, 0.3818], ["C", 0.1667, 0.6667, 0.3679], ["C", 0.3333, 0.0, 0.3679], ["C", 0.1667, 0.1667, 0.3679], ["C", 0.3333, 0.5, 0.3679], ["C", 0.5, 0.8333, 0.3679], ["C", 0.5, 0.3333, 0.3679], ["C", 0.6667, 0.6667, 0.3679], ["C", 0.8333, 0.0, 0.3679], ["C", 0.6667, 0.1667, 0.3679], ["C", 0.8333, 0.5, 0.3679], ["C", 0.0, 0.8333, 0.3679], ["C", 0.0, 0.3333, 0.3679], ["H", 0.1667, 0.6667, 0.3443], ["H", 0.3333, 0.0, 0.3443], ["H", 0.1667, 0.1667, 0.3443], ["H", 0.3333, 0.5, 0.3443], ["H", 0.5, 0.8333, 0.3443], ["H", 0.5, 0.3333, 0.3443], ["H", 0.6667, 0.6667, 0.3443], ["H", 0.8333, 0.0, 0.3443], ["H", 0.6667, 0.1667, 0.3443], ["H", 0.8333, 0.5, 0.3443], ["H", 0.0, 0.8333, 0.3443], ["H", 0.0, 0.3333, 0.3443], ["Si", 0.9999, 0.5039, 0.9998], ["Si", 0.1632, 0.8352, 0.9996], ["Si", 0.9992, 0.0035, 0.0005], ["Si", 0.1704, 0.3356, 0.0001], ["Si", 0.331, 0.6705, 0.9995], ["Si", 0.3315, 0.1658, 0.0014], ["Si", 0.498, 0.5002, 0.9997], ["Si", 0.6581, 0.8286, 0.9995], ["Si", 0.5045, 0.0039, 0.0001], ["Si", 0.665, 0.3353, 0.9984], ["Si", 0.8302, 0.6703, 0.9991], ["Si", 0.8357, 0.1692, 0.9986], ["C", 0.1649, 0.6694, 0.0135], ["C", 0.3334, 0.9991, 0.0136], ["C", 0.166, 0.1678, 0.0146], ["C", 0.334, 0.5044, 0.0136], ["C", 0.4975, 0.8346, 0.014], ["C", 0.4994, 0.3342, 0.0136], ["C", 0.6638, 0.6663, 0.0137], ["C", 0.8289, 0.9992, 0.0127], ["C", 0.6701, 0.1714, 0.013], ["C", 0.8316, 0.5022, 0.0126], ["C", 0.9981, 0.8355, 0.0136], ["C", 0.0009, 0.3356, 0.0129], ["Si", 0.1665, 0.6672, 0.0554], ["Si", 0.3332, 0.9994, 0.0554], ["Si", 0.1665, 0.1669, 0.0558], ["Si", 0.3337, 0.501, 0.0553], ["Si", 0.4995, 0.8334, 0.0555], ["Si", 0.5003, 0.3338, 0.0553], ["Si", 0.6661, 0.6665, 0.0553], ["Si", 0.8322, 0.9998, 0.055], ["Si", 0.6677, 0.1679, 0.055], ["Si", 0.8327, 0.5002, 0.0549], ["Si", 0.9997, 0.8336, 0.0553], ["Si", 0.9999, 0.3336, 0.055], ["C", 0.1667, 0.5, 0.0692], ["C", 0.3333, 0.8333, 0.0692], ["C", 0.1667, 1.0, 0.0692], ["C", 0.3333, 0.3333, 0.0692], ["C", 0.5, 0.6667, 0.0692], ["C", 0.5, 0.1667, 0.0692], ["C", 0.6667, 0.5, 0.0692], ["C", 0.8333, 0.8333, 0.0692], ["C", 0.6667, 1.0, 0.0692], ["C", 0.8333, 0.3333, 0.0692], ["C", 0.0, 0.6667, 0.0692], ["C", 0.0, 0.1667, 0.0692], ["Si", 0.1667, 0.5, 0.1109], ["Si", 0.3333, 0.8333, 0.1109], ["Si", 0.1667, 1.0, 0.1109], ["Si", 0.3333, 0.3333, 0.1109], ["Si", 0.5, 0.6667, 0.1109], ["Si", 0.5, 0.1667, 0.1109], ["Si", 0.6667, 0.5, 0.1109], ["Si", 0.8333, 0.8333, 0.1109], ["Si", 0.6667, 1.0, 0.1109], ["Si", 0.8333, 0.3333, 0.1109], ["Si", 0.0, 0.6667, 0.1109], ["Si", 0.0, 0.1667, 0.1109], ["C", 0.1667, 0.6667, 0.1248], ["C", 0.3333, 0.0, 0.1248], ["C", 0.1667, 0.1667, 0.1248], ["C", 0.3333, 0.5, 0.1248], ["C", 0.5, 0.8333, 0.1248], ["C", 0.5, 0.3333, 0.1248], ["C", 0.6667, 0.6667, 0.1248], ["C", 0.8333, 0.0, 0.1248], ["C", 0.6667, 0.1667, 0.1248], ["C", 0.8333, 0.5, 0.1248], ["C", 0.0, 0.8333, 0.1248], ["C", 0.0, 0.3333, 0.1248], ["Si", 0.1667, 0.6667, 0.1664], ["Si", 0.3333, 0.0, 0.1664], ["Si", 0.1667, 0.1667, 0.1664], ["Si", 0.3333, 0.5, 0.1664], ["Si", 0.5, 0.8333, 0.1664], ["Si", 0.5, 0.3333, 0.1664], ["Si", 0.6667, 0.6667, 0.1664], ["Si", 0.8333, 0.0, 0.1664], ["Si", 0.6667, 0.1667, 0.1664], ["Si", 0.8333, 0.5, 0.1664], ["Si", 0.0, 0.8333, 0.1664], ["Si", 0.0, 0.3333, 0.1664], ["C", 1.0, 0.5, 0.1801], ["C", 0.1667, 0.8333, 0.1801], ["C", 0.0, 0.0, 0.1801], ["C", 0.1667, 0.3333, 0.1801], ["C", 0.3333, 0.6667, 0.1801], ["C", 0.3333, 0.1667, 0.1801], ["C", 0.5, 0.5, 0.1801], ["C", 0.6667, 0.8333, 0.1801], ["C", 0.5, 1.0, 0.1801], ["C", 0.6667, 0.3333, 0.1801], ["C", 0.8333, 0.6667, 0.1801], ["C", 0.8333, 0.1667, 0.1801], ["Si", 1.0, 0.5, 0.2218], ["Si", 0.1667, 0.8333, 0.2218], ["Si", 0.0, 0.0, 0.2218], ["Si", 0.1667, 0.3333, 0.2218], ["Si", 0.3333, 0.6667, 0.2218], ["Si", 0.3333, 0.1667, 0.2218], ["Si", 0.5, 0.5, 0.2218], ["Si", 0.6667, 0.8333, 0.2218], ["Si", 0.5, 1.0, 0.2218], ["Si", 0.6667, 0.3333, 0.2218], ["Si", 0.8333, 0.6667, 0.2218], ["Si", 0.8333, 0.1667, 0.2218], ["C", 0.1667, 0.6667, 0.2357], ["C", 0.3333, 0.0, 0.2357], ["C", 0.1667, 0.1667, 0.2357], ["C", 0.3333, 0.5, 0.2357], ["C", 0.5, 0.8333, 0.2357], ["C", 0.5, 0.3333, 0.2357], ["C", 0.6667, 0.6667, 0.2357], ["C", 0.8333, 0.0, 0.2357], ["C", 0.6667, 0.1667, 0.2357], ["C", 0.8333, 0.5, 0.2357], ["C", 0.0, 0.8333, 0.2357], ["C", 0.0, 0.3333, 0.2357], ["H", 0.1667, 0.6667, 0.2593], ["H", 0.3333, 0.0, 0.2593], ["H", 0.1667, 0.1667, 0.2593], ["H", 0.3333, 0.5, 0.2593], ["H", 0.5, 0.8333, 0.2593], ["H", 0.5, 0.3333, 0.2593], ["H", 0.6667, 0.6667, 0.2593], ["H", 0.8333, 0.0, 0.2593], ["H", 0.6667, 0.1667, 0.2593], ["H", 0.8333, 0.5, 0.2593], ["H", 0.0, 0.8333, 0.2593], ["H", 0.0, 0.3333, 0.2593], ["O", 0.3458, 0.6616, 0.6402], ["Y", 0.9495, 0.6202, 0.8001], ["O", 0.8645, 0.1675, 0.641], ["Y", 0.5864, 0.698, 0.672], ["O", 0.0024, 0.1669, 0.7925], ["Y", 0.9263, 0.6037, 0.6698], ["O", 0.2725, 0.522, 0.8406], ["O", 0.4983, 0.1295, 0.6914], ["O", 0.6557, 0.331, 0.9617], ["O", 0.5052, 0.4854, 0.8977], ["O", 0.8622, 0.3336, 0.7706], ["O", 0.429, 0.7186, 0.7576], ["Y", 0.6685, 0.8502, 0.7542], ["O", 0.1922, 0.9673, 0.7043], ["O", 0.3469, 0.1882, 0.6403], ["O", 0.4545, 0.1022, 0.9121], ["Y", 0.0152, 0.8186, 0.8679], ["Y", 0.2958, 0.9909, 0.6636], ["O", 0.6436, 0.195, 0.856], ["O", 0.825, 0.6746, 0.6387], ["O", 0.3304, 0.6824, 0.9631], ["Y", 0.3651, 0.7842, 0.719], ["O", 0.4054, 0.2999, 0.843], ["O", 0.9212, 0.3064, 0.8296], ["O", 0.4588, 0.3582, 0.7192], ["Y", 0.3857, 0.133, 0.734], ["O", 0.1348, 0.6117, 0.7854], ["O", 0.0801, 0.1901, 0.8446], ["Y", 0.831, 0.4123, 0.8628], ["O", 0.2637, 0.2117, 0.9072], ["O", 0.9202, 0.6381, 0.7525], ["O", 0.3099, 0.9061, 0.7504], ["O", 0.6854, 0.3407, 0.6415], ["Y", 0.6582, 0.2083, 0.8078], ["Y", 0.3847, 0.4899, 0.7446], ["O", 0.8291, 0.6781, 0.9632], ["O", 0.3257, 0.1582, 0.9655], ["O", 0.1798, 0.3379, 0.9646], ["Y", 0.0206, 0.1618, 0.7383], ["O", 0.6647, 0.7565, 0.9018], ["Si", 0.0157, 0.1706, 0.6536], ["Y", 0.4539, 0.6301, 0.9308], ["O", 0.3313, 0.3841, 0.7901], ["O", 0.6368, 0.81, 0.9635], ["O", 0.8704, 0.3948, 0.91], ["O", 0.0127, 0.4973, 0.6403], ["Y", 0.539, 0.4905, 0.8138], ["O", 0.4194, 0.0983, 0.805], ["Y", 0.4658, 0.3165, 0.9338], ["Y", 0.6808, 0.177, 0.9303], ["Y", 0.2153, 0.1313, 0.8074], ["O", 0.6296, 0.6582, 0.8491], ["O", 0.1472, 0.3993, 0.7457], ["Y", 0.3457, 0.868, 0.9344], ["O", 0.8869, 0.9244, 0.7403], ["O", 0.4307, 0.7873, 0.9014], ["O", 0.4085, 0.8718, 0.8443], ["Si", 0.738, 0.1994, 0.7508], ["O", 0.5948, 0.8832, 0.7038], ["O", 0.0004, 0.0116, 0.9644], ["O", 0.4992, 0.5022, 0.6406], ["O", 0.1513, 0.3166, 0.6375], ["Y", 0.2673, 0.3507, 0.8714], ["O", 0.693, 0.587, 0.6917], ["O", 0.7264, 0.4453, 0.8169], ["O", 0.7901, 0.5945, 0.886], ["O", 0.668, 0.0523, 0.7716], ["Y", 0.5342, 0.3572, 0.6712], ["O", 0.0126, 0.0282, 0.6397], ["Y", 0.1468, 0.4233, 0.8003], ["O", 0.8371, 0.4429, 0.7053], ["O", 0.0057, 0.5133, 0.9632], ["Y", 0.6703, 0.0865, 0.6773], ["Y", 0.6196, 0.9111, 0.8676], ["O", 0.0249, 0.6272, 0.848], ["Y", 0.4096, 0.1029, 0.8623], ["O", 0.783, 0.0149, 0.8327], ["Si", 0.935, 0.1578, 0.826], ["Y", 0.0479, 0.3715, 0.9355], ["Y", 0.8121, 0.9321, 0.9333], ["Y", 0.1953, 0.5019, 0.67], ["O", 0.1379, 0.8048, 0.6395], ["O", 0.1457, 0.779, 0.9029], ["O", 0.7473, 0.0511, 0.9038], ["Y", 0.699, 0.4947, 0.7342], ["O", 0.3814, 0.5868, 0.6994], ["O", 0.845, 0.1724, 0.9615], ["O", 0.6772, 0.8634, 0.6393], ["O", 0.6155, 0.2498, 0.7505], ["O", 0.6168, 0.6074, 0.7667], ["Si", 0.6511, 0.6204, 0.8827], ["Y", 0.0136, 0.5008, 0.737], ["O", 0.157, 0.8367, 0.9628], ["O", 0.0442, 0.2134, 0.6874], ["Y", 0.9391, 0.6299, 0.9311], ["O", 0.8069, 0.1704, 0.7219], ["O", 0.2218, 0.4915, 0.9039], ["Y", 0.065, 0.8761, 0.7456], ["O", 0.4979, 0.9979, 0.6411], ["O", 0.1908, 0.1159, 0.7564], ["O", 0.5197, 0.0106, 0.9641], ["O", 0.4924, 0.494, 0.9633], ["Y", 0.1565, 0.019, 0.9329], ["O", 0.9618, 0.8887, 0.9082], ["Y", 0.2443, 0.6686, 0.8694], ["O", 0.1883, 0.9966, 0.8491], ["O", 0.141, 0.6387, 0.6987], ["O", 0.0955, 0.8583, 0.7955], ["Y", 0.3107, 0.8563, 0.7964]]}, "structure_after_r2scan": {"lattice_angstrom": [[9.228, 5.328, 0.0], [-9.228, 5.328, 0.0], [0.0, 0.0, 45.403]], "sites_fractional": [["Si", 0.0044, 0.499, 0.6038], ["Si", 0.1583, 0.8227, 0.6036], ["Si", 0.0027, 0.0002, 0.6026], ["Si", 0.1679, 0.3312, 0.6006], ["Si", 0.3373, 0.6676, 0.6042], ["Si", 0.3371, 0.1692, 0.6039], ["Si", 0.5003, 0.499, 0.6044], ["Si", 0.6684, 0.8388, 0.6045], ["Si", 0.4993, 0.9968, 0.6047], ["Si", 0.6743, 0.3373, 0.6055], ["Si", 0.8303, 0.6695, 0.6043], ["Si", 0.8382, 0.1658, 0.6033], ["C", 0.1692, 0.6642, 0.5896], ["C", 0.3308, 0.9971, 0.5914], ["C", 0.1701, 0.1659, 0.589], ["C", 0.3344, 0.499, 0.5899], ["C", 0.5012, 0.8342, 0.5898], ["C", 0.505, 0.3342, 0.5907], ["C", 0.664, 0.6682, 0.5904], ["C", 0.8363, 0.0006, 0.5895], ["C", 0.6694, 0.1666, 0.5918], ["C", 0.8375, 0.503, 0.5907], ["C", 0.9985, 0.8331, 0.5897], ["C", 0.0006, 0.332, 0.5891], ["Si", 0.1672, 0.6662, 0.5482], ["Si", 0.3326, 0.999, 0.5489], ["Si", 0.1675, 0.1661, 0.5477], ["Si", 0.3339, 0.5002, 0.5481], ["Si", 0.4999, 0.8333, 0.5484], ["Si", 0.5013, 0.3337, 0.5487], ["Si", 0.6658, 0.6669, 0.5486], ["Si", 0.8334, 0.9997, 0.548], ["Si", 0.6673, 0.1667, 0.5489], ["Si", 0.834, 0.5006, 0.5487], ["Si", 0.9994, 0.8333, 0.5482], ["Si", 0.9995, 0.3331, 0.5477], ["C", 0.1667, 0.5, 0.5344], ["C", 0.3333, 0.8333, 0.5344], ["C", 0.1667, 1.0, 0.5344], ["C", 0.3333, 0.3333, 0.5344], ["C", 0.5, 0.6667, 0.5344], ["C", 0.5, 0.1667, 0.5344], ["C", 0.6667, 0.5, 0.5344], ["C", 0.8333, 0.8333, 0.5344], ["C", 0.6667, 1.0, 0.5344], ["C", 0.8333, 0.3333, 0.5344], ["C", 0.0, 0.6667, 0.5344], ["C", 0.0, 0.1667, 0.5344], ["Si", 0.1667, 0.5, 0.4927], ["Si", 0.3333, 0.8333, 0.4927], ["Si", 0.1667, 1.0, 0.4927], ["Si", 0.3333, 0.3333, 0.4927], ["Si", 0.5, 0.6667, 0.4927], ["Si", 0.5, 0.1667, 0.4927], ["Si", 0.6667, 0.5, 0.4927], ["Si", 0.8333, 0.8333, 0.4927], ["Si", 0.6667, 1.0, 0.4927], ["Si", 0.8333, 0.3333, 0.4927], ["Si", 0.0, 0.6667, 0.4927], ["Si", 0.0, 0.1667, 0.4927], ["C", 0.1667, 0.6667, 0.4788], ["C", 0.3333, 0.0, 0.4788], ["C", 0.1667, 0.1667, 0.4788], ["C", 0.3333, 0.5, 0.4788], ["C", 0.5, 0.8333, 0.4788], ["C", 0.5, 0.3333, 0.4788], ["C", 0.6667, 0.6667, 0.4788], ["C", 0.8333, 0.0, 0.4788], ["C", 0.6667, 0.1667, 0.4788], ["C", 0.8333, 0.5, 0.4788], ["C", 0.0, 0.8333, 0.4788], ["C", 0.0, 0.3333, 0.4788], ["Si", 0.1667, 0.6667, 0.4372], ["Si", 0.3333, 0.0, 0.4372], ["Si", 0.1667, 0.1667, 0.4372], ["Si", 0.3333, 0.5, 0.4372], ["Si", 0.5, 0.8333, 0.4372], ["Si", 0.5, 0.3333, 0.4372], ["Si", 0.6667, 0.6667, 0.4372], ["Si", 0.8333, 0.0, 0.4372], ["Si", 0.6667, 0.1667, 0.4372], ["Si", 0.8333, 0.5, 0.4372], ["Si", 0.0, 0.8333, 0.4372], ["Si", 0.0, 0.3333, 0.4372], ["C", 1.0, 0.5, 0.4235], ["C", 0.1667, 0.8333, 0.4235], ["C", 0.0, 0.0, 0.4235], ["C", 0.1667, 0.3333, 0.4235], ["C", 0.3333, 0.6667, 0.4235], ["C", 0.3333, 0.1667, 0.4235], ["C", 0.5, 0.5, 0.4235], ["C", 0.6667, 0.8333, 0.4235], ["C", 0.5, 1.0, 0.4235], ["C", 0.6667, 0.3333, 0.4235], ["C", 0.8333, 0.6667, 0.4235], ["C", 0.8333, 0.1667, 0.4235], ["Si", 1.0, 0.5, 0.3818], ["Si", 0.1667, 0.8333, 0.3818], ["Si", 0.0, 0.0, 0.3818], ["Si", 0.1667, 0.3333, 0.3818], ["Si", 0.3333, 0.6667, 0.3818], ["Si", 0.3333, 0.1667, 0.3818], ["Si", 0.5, 0.5, 0.3818], ["Si", 0.6667, 0.8333, 0.3818], ["Si", 0.5, 1.0, 0.3818], ["Si", 0.6667, 0.3333, 0.3818], ["Si", 0.8333, 0.6667, 0.3818], ["Si", 0.8333, 0.1667, 0.3818], ["C", 0.1667, 0.6667, 0.3679], ["C", 0.3333, 0.0, 0.3679], ["C", 0.1667, 0.1667, 0.3679], ["C", 0.3333, 0.5, 0.3679], ["C", 0.5, 0.8333, 0.3679], ["C", 0.5, 0.3333, 0.3679], ["C", 0.6667, 0.6667, 0.3679], ["C", 0.8333, 0.0, 0.3679], ["C", 0.6667, 0.1667, 0.3679], ["C", 0.8333, 0.5, 0.3679], ["C", 0.0, 0.8333, 0.3679], ["C", 0.0, 0.3333, 0.3679], ["H", 0.1667, 0.6667, 0.3443], ["H", 0.3333, 0.0, 0.3443], ["H", 0.1667, 0.1667, 0.3443], ["H", 0.3333, 0.5, 0.3443], ["H", 0.5, 0.8333, 0.3443], ["H", 0.5, 0.3333, 0.3443], ["H", 0.6667, 0.6667, 0.3443], ["H", 0.8333, 0.0, 0.3443], ["H", 0.6667, 0.1667, 0.3443], ["H", 0.8333, 0.5, 0.3443], ["H", 0.0, 0.8333, 0.3443], ["H", 0.0, 0.3333, 0.3443], ["Si", 0.9994, 0.5009, 0.9996], ["Si", 0.1629, 0.8329, 0.9998], ["Si", 0.998, 0.0016, 0.0004], ["Si", 0.1694, 0.3343, 0.0003], ["Si", 0.3307, 0.6679, 0.9996], ["Si", 0.3302, 0.1635, 0.0016], ["Si", 0.4973, 0.4979, 0.9997], ["Si", 0.6573, 0.8264, 0.9995], ["Si", 0.5023, 0.0011, 0.0003], ["Si", 0.6639, 0.3331, 0.9984], ["Si", 0.8298, 0.6683, 0.9991], ["Si", 0.8348, 0.1674, 0.999], ["C", 0.1643, 0.667, 0.0134], ["C", 0.3325, 0.9975, 0.0138], ["C", 0.1649, 0.1662, 0.0145], ["C", 0.3337, 0.5026, 0.0136], ["C", 0.4969, 0.8327, 0.014], ["C", 0.4985, 0.3322, 0.0135], ["C", 0.6634, 0.6645, 0.0136], ["C", 0.8282, 0.9972, 0.0127], ["C", 0.6685, 0.1691, 0.013], ["C", 0.8313, 0.5002, 0.0124], ["C", 0.9978, 0.834, 0.0135], ["C", 0.0002, 0.334, 0.0133], ["Si", 0.1663, 0.6667, 0.0552], ["Si", 0.333, 0.9989, 0.0554], ["Si", 0.1662, 0.1665, 0.0557], ["Si", 0.3337, 0.5008, 0.0553], ["Si", 0.4994, 0.8329, 0.0554], ["Si", 0.5001, 0.3334, 0.0553], ["Si", 0.666, 0.6661, 0.0552], ["Si", 0.832, 0.9992, 0.055], ["Si", 0.6673, 0.1675, 0.055], ["Si", 0.8327, 0.4997, 0.0548], ["Si", 0.9996, 0.8333, 0.0552], ["Si", 0.9998, 0.3334, 0.0551], ["C", 0.1667, 0.5, 0.0692], ["C", 0.3333, 0.8333, 0.0692], ["C", 0.1667, 1.0, 0.0692], ["C", 0.3333, 0.3333, 0.0692], ["C", 0.5, 0.6667, 0.0692], ["C", 0.5, 0.1667, 0.0692], ["C", 0.6667, 0.5, 0.0692], ["C", 0.8333, 0.8333, 0.0692], ["C", 0.6667, 1.0, 0.0692], ["C", 0.8333, 0.3333, 0.0692], ["C", 0.0, 0.6667, 0.0692], ["C", 0.0, 0.1667, 0.0692], ["Si", 0.1667, 0.5, 0.1109], ["Si", 0.3333, 0.8333, 0.1109], ["Si", 0.1667, 1.0, 0.1109], ["Si", 0.3333, 0.3333, 0.1109], ["Si", 0.5, 0.6667, 0.1109], ["Si", 0.5, 0.1667, 0.1109], ["Si", 0.6667, 0.5, 0.1109], ["Si", 0.8333, 0.8333, 0.1109], ["Si", 0.6667, 1.0, 0.1109], ["Si", 0.8333, 0.3333, 0.1109], ["Si", 0.0, 0.6667, 0.1109], ["Si", 0.0, 0.1667, 0.1109], ["C", 0.1667, 0.6667, 0.1248], ["C", 0.3333, 0.0, 0.1248], ["C", 0.1667, 0.1667, 0.1248], ["C", 0.3333, 0.5, 0.1248], ["C", 0.5, 0.8333, 0.1248], ["C", 0.5, 0.3333, 0.1248], ["C", 0.6667, 0.6667, 0.1248], ["C", 0.8333, 0.0, 0.1248], ["C", 0.6667, 0.1667, 0.1248], ["C", 0.8333, 0.5, 0.1248], ["C", 0.0, 0.8333, 0.1248], ["C", 0.0, 0.3333, 0.1248], ["Si", 0.1667, 0.6667, 0.1664], ["Si", 0.3333, 0.0, 0.1664], ["Si", 0.1667, 0.1667, 0.1664], ["Si", 0.3333, 0.5, 0.1664], ["Si", 0.5, 0.8333, 0.1664], ["Si", 0.5, 0.3333, 0.1664], ["Si", 0.6667, 0.6667, 0.1664], ["Si", 0.8333, 0.0, 0.1664], ["Si", 0.6667, 0.1667, 0.1664], ["Si", 0.8333, 0.5, 0.1664], ["Si", 0.0, 0.8333, 0.1664], ["Si", 0.0, 0.3333, 0.1664], ["C", 1.0, 0.5, 0.1801], ["C", 0.1667, 0.8333, 0.1801], ["C", 0.0, 0.0, 0.1801], ["C", 0.1667, 0.3333, 0.1801], ["C", 0.3333, 0.6667, 0.1801], ["C", 0.3333, 0.1667, 0.1801], ["C", 0.5, 0.5, 0.1801], ["C", 0.6667, 0.8333, 0.1801], ["C", 0.5, 1.0, 0.1801], ["C", 0.6667, 0.3333, 0.1801], ["C", 0.8333, 0.6667, 0.1801], ["C", 0.8333, 0.1667, 0.1801], ["Si", 1.0, 0.5, 0.2218], ["Si", 0.1667, 0.8333, 0.2218], ["Si", 0.0, 0.0, 0.2218], ["Si", 0.1667, 0.3333, 0.2218], ["Si", 0.3333, 0.6667, 0.2218], ["Si", 0.3333, 0.1667, 0.2218], ["Si", 0.5, 0.5, 0.2218], ["Si", 0.6667, 0.8333, 0.2218], ["Si", 0.5, 1.0, 0.2218], ["Si", 0.6667, 0.3333, 0.2218], ["Si", 0.8333, 0.6667, 0.2218], ["Si", 0.8333, 0.1667, 0.2218], ["C", 0.1667, 0.6667, 0.2357], ["C", 0.3333, 0.0, 0.2357], ["C", 0.1667, 0.1667, 0.2357], ["C", 0.3333, 0.5, 0.2357], ["C", 0.5, 0.8333, 0.2357], ["C", 0.5, 0.3333, 0.2357], ["C", 0.6667, 0.6667, 0.2357], ["C", 0.8333, 0.0, 0.2357], ["C", 0.6667, 0.1667, 0.2357], ["C", 0.8333, 0.5, 0.2357], ["C", 0.0, 0.8333, 0.2357], ["C", 0.0, 0.3333, 0.2357], ["H", 0.1667, 0.6667, 0.2593], ["H", 0.3333, 0.0, 0.2593], ["H", 0.1667, 0.1667, 0.2593], ["H", 0.3333, 0.5, 0.2593], ["H", 0.5, 0.8333, 0.2593], ["H", 0.5, 0.3333, 0.2593], ["H", 0.6667, 0.6667, 0.2593], ["H", 0.8333, 0.0, 0.2593], ["H", 0.6667, 0.1667, 0.2593], ["H", 0.8333, 0.5, 0.2593], ["H", 0.0, 0.8333, 0.2593], ["H", 0.0, 0.3333, 0.2593], ["O", 0.3447, 0.6608, 0.6401], ["Y", 0.9478, 0.6024, 0.8003], ["O", 0.8646, 0.164, 0.6412], ["Y", 0.5938, 0.6854, 0.6713], ["O", 0.996, 0.1431, 0.7917], ["Y", 0.9073, 0.5767, 0.6686], ["O", 0.2704, 0.5069, 0.8401], ["O", 0.4956, 0.1083, 0.6919], ["O", 0.654, 0.3273, 0.9616], ["O", 0.5004, 0.474, 0.8976], ["O", 0.8618, 0.3109, 0.7693], ["O", 0.4263, 0.6997, 0.7576], ["Y", 0.6675, 0.8295, 0.7537], ["O", 0.1895, 0.9592, 0.7044], ["O", 0.3429, 0.177, 0.6405], ["O", 0.4476, 0.0933, 0.9115], ["Y", 0.011, 0.7962, 0.8688], ["Y", 0.2907, 0.9773, 0.6636], ["O", 0.6409, 0.1604, 0.8556], ["O", 0.8201, 0.675, 0.6396], ["O", 0.3301, 0.6772, 0.963], ["Y", 0.3668, 0.7664, 0.7187], ["O", 0.4048, 0.2802, 0.8436], ["O", 0.9119, 0.2815, 0.8287], ["O", 0.4557, 0.3381, 0.7192], ["Y", 0.3819, 0.1126, 0.734], ["O", 0.1311, 0.5906, 0.7857], ["O", 0.0845, 0.1828, 0.843], ["Y", 0.8266, 0.3904, 0.8628], ["O", 0.2503, 0.2099, 0.9095], ["O", 0.9171, 0.6179, 0.7527], ["O", 0.3044, 0.8844, 0.7495], ["O", 0.6891, 0.3482, 0.6419], ["Y", 0.657, 0.1884, 0.8068], ["Y", 0.3827, 0.4713, 0.7443], ["O", 0.8283, 0.6757, 0.9632], ["O", 0.3235, 0.1531, 0.9658], ["O", 0.1787, 0.3386, 0.9648], ["Y", 0.0188, 0.1426, 0.7379], ["O", 0.6631, 0.7448, 0.9], ["Si", 0.0154, 0.1655, 0.6535], ["Y", 0.45, 0.6211, 0.9306], ["O", 0.328, 0.3613, 0.7898], ["O", 0.6348, 0.8061, 0.9634], ["O", 0.8645, 0.3788, 0.9097], ["O", 0.0133, 0.4907, 0.6399], ["Y", 0.5372, 0.4664, 0.8132], ["O", 0.4156, 0.0791, 0.8049], ["Y", 0.4614, 0.3092, 0.9341], ["Y", 0.6773, 0.1668, 0.9318], ["Y", 0.2106, 0.1097, 0.8072], ["O", 0.6299, 0.6303, 0.8477], ["O", 0.146, 0.3805, 0.7462], ["Y", 0.3419, 0.8576, 0.9343], ["O", 0.8852, 0.9048, 0.7402], ["O", 0.4324, 0.7826, 0.9012], ["O", 0.4018, 0.8583, 0.8439], ["Si", 0.7353, 0.1776, 0.7499], ["O", 0.5956, 0.862, 0.7039], ["O", 0.9976, 0.0077, 0.9641], ["O", 0.4942, 0.4925, 0.6408], ["O", 0.1505, 0.3118, 0.6375], ["Y", 0.2687, 0.3396, 0.8711], ["O", 0.6903, 0.5647, 0.6916], ["O", 0.724, 0.4202, 0.8168], ["O", 0.7839, 0.5752, 0.8868], ["O", 0.6641, 0.0302, 0.7711], ["Y", 0.523, 0.3396, 0.671], ["O", 0.0122, 0.0241, 0.6394], ["Y", 0.1447, 0.4013, 0.8002], ["O", 0.837, 0.4241, 0.7056], ["O", 0.004, 0.5054, 0.9629], ["Y", 0.6657, 0.0614, 0.6764], ["Y", 0.6205, 0.9195, 0.8682], ["O", 0.0178, 0.6046, 0.8482], ["Y", 0.4045, 0.0809, 0.8607], ["O", 0.7886, 0.9903, 0.834], ["Si", 0.933, 0.137, 0.8254], ["Y", 0.0445, 0.3602, 0.9348], ["Y", 0.8094, 0.9131, 0.933], ["Y", 0.1978, 0.4981, 0.6691], ["O", 0.1335, 0.7981, 0.6391], ["O", 0.143, 0.7563, 0.9023], ["O", 0.7506, 0.0439, 0.9056], ["Y", 0.6964, 0.4718, 0.7342], ["O", 0.3836, 0.5709, 0.6988], ["O", 0.8436, 0.1719, 0.9623], ["O", 0.6732, 0.8611, 0.6402], ["O", 0.6131, 0.2287, 0.7509], ["O", 0.6133, 0.5855, 0.766], ["Si", 0.6479, 0.6051, 0.882], ["Y", 0.0141, 0.4846, 0.7369], ["O", 0.1577, 0.8333, 0.9629], ["O", 0.0434, 0.2019, 0.6874], ["Y", 0.9334, 0.6195, 0.9313], ["O", 0.8005, 0.1456, 0.7209], ["O", 0.2229, 0.4844, 0.9034], ["Y", 0.0631, 0.8564, 0.745], ["O", 0.4953, 0.9942, 0.6407], ["O", 0.1866, 0.0944, 0.7567], ["O", 0.5132, 0.0046, 0.9642], ["O", 0.4916, 0.4894, 0.9632], ["Y", 0.1548, 0.0133, 0.9336], ["O", 0.9607, 0.8618, 0.91], ["Y", 0.2439, 0.6548, 0.8693], ["O", 0.1798, 0.9794, 0.8502], ["O", 0.1422, 0.6266, 0.6993], ["O", 0.0962, 0.8389, 0.7955], ["Y", 0.3089, 0.8339, 0.7954]]}, "definitions": "The barrier for holes is the channel's valence edge less the insulator's, and that for electrons is the insulator's conduction edge less the channel's. By our own rule, the glass's valence edge passes over one filled level for every 20 anions, which in oxides usually puts it 0.2 to 0.7 eV under the highest, and with nitrogen can put it further. Its conduction edge passes over up to as many empty levels that are spread over fewer than ten atoms.", "run_times": ["r²SCAN and HSE06 on the channel's crystal (8 atoms): 8 s on 16 vCPUs (Intel Xeon).", "melt, quench and vibrations of the glass with PET-MAD, 6 runs (102 atoms): 940 to 2,115 s each on 4 vCPUs (AMD EPYC, Intel Xeon).", "r²SCAN relaxation of the glass in the DFT code, 6 runs (102 atoms): 167 to 469 s each on 16 vCPUs (AMD EPYC, Intel Xeon).", "levels of the glass in the DFT code, once with HSE06 and twice with dielectric-dependent PBE0, 6 runs (102 atoms): 212 to 444 s each on 16 vCPUs (AMD EPYC, Intel Xeon).", "melt and quench of the insulator on the channel with PET-MAD, 10 runs (277 atoms): 770 to 5,447 s each on 16 vCPUs (AMD EPYC, Intel Xeon).", "r²SCAN relaxation of the stack in the DFT code, 10 runs (373 atoms): 178 to 652 s each on 16 vCPUs (AMD EPYC, Intel Xeon)."]}